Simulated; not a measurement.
{"formula": "Pt3Cd", "space_group": "Cmmm", "property": "surface energy and work function", "of": {"face": "(1 1 0)", "terminations": ["PtCd, with 2 Pt at 2.32 Å beneath it as cut", "2 Pt, with PtCd at 2.32 Å beneath it as cut"]}, "method": {"name": "r²SCAN on a slab", "program": "dft", "known_error": "In our r²SCAN tests, work functions were 0.2 eV too low on average and up to 0.7 (37 faces of 16 crystals), and five elements' mean surface energies within 21% of measurement; compounds' are untested."}, "notes": ["The surface stress is rough: in our test on one face of a metal, it went from 0.8 to 1.9 N/m with the mesh and the thickness.", "The cut breaks 21.8 Pt–Cd (2.81 to 2.88 Å) and 21.8 Pt–Pt (2.81 to 2.88 Å) bonds per nm², for the two new faces together.", "The slab's two sides differ, so its energy and stress are their means, and any pair of numbers is in the order of the terminations.", "The slab is bare and stoichiometric. A learned potential (PET-OMat) chose its cut and starting positions, from which r²SCAN relaxed it, with its middle held. A reconstruction may have been missed, and no other thickness was tried.", "The values leave out spin–orbit coupling."], "caution": "The crystal's structure or ground state is in some doubt; see the notes after the results.", "values": {"mean_surface_energy_J_per_m2": 1.37, "work_function_eV": [4.81, 5.5], "mean_tensile_surface_stress_averaged_over_directions_N_per_m": 3.8, "outer_atoms_move_out_from_slab_middle_A": [{"Pt": -0.14, "Cd": 0.25}, {"Pt": -0.04}]}, "structure": {"cell": {"a": 5.767, "b": 7.823, "c": 2.838}, "sites": [["Pt", "2a", 0, 0, 0], ["Pt", "4f", 0.25, 0.25, 0.5], ["Cd", "2b", 0.5, 0, 0]], "relaxed_in": "r²SCAN", "starting_structure": "a calculated one from the Materials Project", "slab": {"atoms": 12, "thickness_A": 13.9, "surface_cell": {"a": 2.84, "b": 4.86, "gamma": 90.0}}}, "ground_state": {"method": "r²SCAN", "program": "dft", "energy_above_hull_meV_per_atom": 0, "magnetic_order": "none"}, "notes_on_the_results": {"notes": ["The remaining notes are on the crystal's structure and ground state.", "Only estimates put some other structures of this formula higher, so one may still be lower. They rest partly on a stored DFT result in the DFT code's r²SCAN, and partly on a structure that a learned potential relaxed, and DFT didn't."]}, "run_times": {"this_property": ["The learned potential PET-OMat, first guess at the structure, which DFT may not use (4 atoms): 9 s on 4 vCPUs (AMD EPYC).", "The learned potential PET-OMat, screening and relaxations of candidate slabs, 3 runs (at most 112 atoms): from 31 s (1 face) to 2.2 min (12 faces) on 16 vCPUs (AMD EPYC), summing to 3.5 min.", "r²SCAN relaxation in a fixed cell, 4 runs (cell with vacuum): from 22 s (12 atoms, 104 k-points, 4 steps) to 30 s (28 atoms, 49 k-points, 4 steps) on 16 vCPUs (AMD EPYC), summing to 98 s.", "r²SCAN single point, 4 runs (cell with vacuum): from 26 s (12 atoms, 240 k-points) to 40 s (28 atoms, 100 k-points) on 16 vCPUs (AMD EPYC), summing to 2.2 min.", "r²SCAN single point, 3 runs (4 atoms): from 35 s (2,900 k-points) to 42 s (3,360 k-points) on 4 vCPUs, summing to 1.9 min.", "Together these used 2.1 vCPU-hours.", "These runs were for 4 cuts of its faces together."]}}